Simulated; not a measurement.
{"formula": "BaCu12Si6", "space_group": "R-3m", "property": "optical response and colour of a metal", "method": {"name": "r²SCAN", "program": "dft", "known_error": "In our tests on 21 metals, its reflectance near 633 nm missed the measured one by 4 percentage points in the median, but by 19 to 28 in copper, TiN and AuAl₂, and in an earlier test by 38 in VN."}, "notes": ["The spectrum is that of independent particles, without local fields or spin–orbit coupling. The free electrons' damping isn't calculated, but taken as 0.1 eV. The transitions between bands are smeared by 0.1 eV, and their lifetimes, which would smooth peaks and dips, are left out.", "A reflectance is a flat surface's at normal incidence, and the colour is that of its mirror reflection in daylight. They and ε are means over polarisations. The film is free-standing and has that mean ε, and the sunlight is AM1.5G. The sphere is far smaller than the wavelength, and a value for a range is a mean over photon energy.", "r²SCAN puts the filled d bands of Cu too high, so any transitions from them begin too low, in a true metal by some tenths of an eV.", "The lowest plasmon is taken as the first energy at which ε₁ rises through zero with an ε₂ under 2, or under 5 if that zero is sharp. The strongest peak of energy loss can lie far higher. Over 8 eV ε₁ often grazes zero, so the plasmon can be many eV wide, and another zero could have counted. Its energy hasn't been tested against measurement."], "structure": {"cell": {"a": 11.28, "c": 7.62}, "sites": [["Ba", "3a", 0, 0, 0], ["Cu", "18g", 0.3265, 0, 0.5], ["Cu", "18h", 0.0939, 0.9061, 0.3666], ["Si", "18h", 0.1338, 0.8662, 0.6893]], "relaxed_in": "r²SCAN", "starting_structure": "a calculated one from the Alexandria database"}, "values": {"unscreened_plasma_energy_of_free_electrons_eV": 3.23, "polarisation_of_plasmon_and_onset": "none, as they are those of the mean ε", "lowest_plasmon_eV": 14.38, "interband_onset_eV": null, "reflectance_percent": {"450 nm": 49, "550 nm": 54, "633 nm": 53, "650 nm": 53}, "permittivity_at_633_nm": {"ε1": -0.48, "ε2": 18}, "interband_ε2": {"0.5 eV": 105, "0.75 eV": 57, "1 eV": 34, "1.25 eV": 23, "1.5 eV": 19, "2 eV": 18, "3 eV": 13, "5 eV": 6.2}, "plasmonic_quality_−ε1/ε2_at_633_nm": 0.03, "colour_CIELAB": {"L*": 78, "a*": -1, "b*": 4, "C*": 4}, "sunlight_absorbed_by_an_opaque_piece_percent": 41, "daylight_through_a_10_nm_film_percent": 26, "width_of_hyperbolic_range_eV": 0.0, "absorption_of_a_small_sphere_in_water_um2_per_um3": {"400 to 700 nm": 17, "700 to 1350 nm": 6.2}, "mean_interband_ε2_from_800_to_2500_nm": 43}, "ground_state": {"method": "r²SCAN", "program": "dft", "energy_above_hull_meV_per_atom": 81, "magnetic_order": "none"}, "notes_on_the_results": {"notes": ["The free electrons' plasma energy is 3.23 eV (3.2 across c and 3.3 along c). With the transitions between bands, the lowest plasmon lies at 14.38 eV, where the mean ε₁ rises through zero and ε₂, with the free electrons' part, is 0.90.", "The mean ε₂ of the transitions between bands is already over 1 at 0.3 eV, the lowest energy that is looked at, so no onset is given. A clear window, in which it stays under 1 just above the plasmon, is looked for only where the plasmon lies under 5 eV.", "At 633 nm, by axis, ε is 1.4 + 17i across c and −4.3 + 21i along c. Depending on the polarisation, it reflects 50% across c and 58% along c, a contrast of 9 points by the unrounded values.", "The absorption of a small sphere of it in water has no strong, clear peak between 0.5 and 5 eV, but rises to 82 μm² per μm³ by 5 eV. The sphere's plasmon needs ε₁ near −3.5 and a small ε₂.", "From 2.52 eV to 3.28 eV, ε₁ is negative for one polarisation and positive for another, and that is the widest of several such stretches. But to count as hyperbolic it has to be larger in size than ε₂ in both, and no such range is 0.05 eV wide. Within that stretch it comes nearest at 3.00 eV, where ε is 1.0 + 13i across c and −3.7 + 12i along c."]}, "run_times": {"this_property": ["r²SCAN single point with independent-particle optics (19 atoms, 208 k-points, 223 bands, k·p interpolation between the k-points): 5.7 min on 4 vCPUs (Intel Xeon)."]}}